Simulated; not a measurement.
{"formula": "MgHg2S3", "space_group": "Imm2", "property": "point defect", "of": {"defect": "S vacancy", "site": ["S", "4d", 0, 0.161, 0.2455]}, "method": {"name": "r²SCAN+rVV10 supercell at one k-point, searched from several starting structures in PBEsol, corrected for its size, and set against HSE06's band edges", "program": "VASP 6.6.1, with our DFT code for the band edges and the permittivity, and pydefect 0.10.1 for the correction", "known_error": "Seven anion vacancies' levels were 0.6 eV from measured ones on average; formation energies were 0.5 eV off for Schottky and Frenkel pairs, nearly all in halides, and a like calculation of neutral oxygen vacancies was 0.8 eV off."}, "notes": ["Charges from +2 to −2 were calculated, in a supercell of 48 atoms whose images lie 10.1 Å apart. There, at one mean-value k-point, away from Γ, VASP relaxed 14 defect structures with PBEsol, and then, with r²SCAN+rVV10, the best at each charge that the defect held. A relaxation stops, often at its first step in the second functional, once it is predicted to gain under 4 meV more in the first or 8 meV in the second, and that gain is counted. One that runs out of steps may have up to 50 meV left. The size correction (after Kumagai and Oba) uses a static permittivity of 13.0 to 15.6 by axis. Of two sites it is on the one that is lowest at a charge of +2, by 0.43 eV in PBEsol. Its other charges were started only there, and on another site its levels may differ.", "Only the nearest neighbours are listed, so longer bonds may be left out.", "The remaining notes are on the crystal's structure and ground state.", "Without spin–orbit coupling, a narrow gap in r²SCAN+rVV10 of a compound of Sb, Te, Hg or Tl can be too wide as well as too narrow."], "caution": "Some of these results are doubtful; see the notes after them.", "values": {"host_band_gap_eV": 1.54, "stable_charges": [2, 0], "transition_levels": [{"charges": "+2/0", "above_valence_band_eV": 0.91, "below_conduction_band_eV": 0.62}], "formation_energy_with_fermi_level_at_valence_band_top_eV": {"+2": -0.39, "0": 1.44, "-1": 3.21, "-2": 4.83}, "formation_energy_with_fermi_level_in_mid_gap_eV": 1.15, "growth_for_these_energies": {"favours_the_defect": "most", "chemical_potentials_from_elements_at_0_K_eV": {"S": -0.48}, "in_equilibrium_with": ["the phases into which the crystal would decompose, in its place", "elemental Hg", "solid HgS from the Materials Project"]}, "opposite_growth": {"chemical_potentials_from_elements_at_0_K_eV": {"S": -0.01}, "in_equilibrium_with": ["the phases into which the crystal would decompose, in its place", "solid MgS from the Materials Project", "solid MgS₂ (structure by analogy)"], "adds_to_formation_energy_eV": 0.47}}, "structure": {"cell": {"a": 4.125, "b": 12.313, "c": 5.781}, "sites": [["Mg", "2a", 0, 0, 0], ["Hg", "4d", 0, 0.3348, 0.0057], ["S", "2b", 0, 0.5, 0.2739], ["S", "4d", 0, 0.161, 0.2455]], "relaxed_in": "r²SCAN+rVV10", "starting_structure": "a calculated one from the Alexandria database"}, "ground_state": {"method": "r²SCAN+rVV10", "program": "our DFT code", "energy_above_hull_meV_per_atom": 54, "magnetic_order": "none"}, "notes_on_the_results": {"notes": ["Aligned by the mean electrostatic potential, HSE06's valence-band top lies 0.36 eV below r²SCAN+rVV10's, and its conduction-band bottom 0.25 eV above r²SCAN+rVV10's, whose gap is 0.93 eV with the supercell's settings. These values leave out spin–orbit coupling, which narrows the ground state's gap by 0.02 eV. Unless it is said below, a deep level stays put while those edges move, so its depth changes by that edge's shift.", "The level (+2/0) takes more than one electron at once (negative U), and there the charge +1 lies 0.58 eV higher by a hydrogen-like estimate. No negative state was found to be stable in the gap (though the crossing (0/−1) lies only 0.23 eV inside the conduction band).", "At a charge of +2, its nearest Mg (at first 2.44 Å away) moves about 0.6 Å outwards, and its 3 nearest Hg (at first 2.55 Å away) move about 0.6 Å outwards. At a charge of 0, its nearest Mg (at first 2.44 Å away) moves about 0.4 Å outwards, and its 3 nearest Hg (at first 2.55 Å away) move about 0.65 Å inwards.", "At a charge of −2 it or the atoms near it can rearrange, but the best such structure that was found misses being stable by 0.31 eV where it comes nearest: one Hg atom nearby moves 1.3 Å towards the site, and then has 1 Mg at 2.72 Å, 2 S at 2.82 to 2.92 Å and 2 Hg at 3.23 to 3.30 Å, while 2 other Hg atoms move 0.7 Å towards the site.", "These energies put the crystal 54 meV per atom above its competing phases of other formulas, so it is taken as level with them, which narrows the chemical potentials' range or fixes them.", "With the Fermi level less than 0.19 eV above the valence-band top its energy is below zero, so it would form until it had pushed the Fermi level back. No growth is in equilibrium with so unstable a crystal. Its own atoms' chemical potentials are on average 0.05 eV higher than those that are used, and one element's may be many times that, which would shift the formation energies, but not the levels.", "Another form of this crystal is 1 meV per atom lower, so this one may be unstable to a distortion that this supercell can't hold."]}, "run_times": {"this_property": ["Our DFT code, r²SCAN single point, 2 runs (6 atoms): 4 s (64 k-points) and 12 s (243 k-points) on 4 vCPUs (Intel Xeon 6975P-C).", "Our DFT code, r²SCAN single point with band energies (6 atoms, 144 k-points, bands at 162 k-points): 7 s on 16 vCPUs (AMD EPYC).", "Our DFT code, r²SCAN single point with band energies (6 atoms, 144 k-points, bands at 4 k-points): 7 s on 4 vCPUs (Intel Xeon Platinum 8488C).", "Our DFT code, HSE06 single point (6 atoms, 135 k-points): 48 s on 16 vCPUs (AMD EPYC).", "Our DFT code, r²SCAN single point with band energies (6 atoms, 135 k-points, bands at 4 k-points): 10 s on 4 vCPUs (AMD EPYC).", "Our DFT code, r²SCAN DFPT Γ-point phonons, permittivity and Born charges with their ground state (6 atoms, 144 k-points, 972-point k-mesh for the density and further k-points of its own for the field's response): 58 s on 16 vCPUs (AMD EPYC).", "pydefect, finite-size charge corrections, 16 runs: 2 to 3 s each on 4 vCPUs, summing to 41 s.", "Its runs, timed or not, include those on the perfect crystal, and any on an element, but not those behind its hull of competing phases."]}}